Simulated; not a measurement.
{"formula": "Sr2IrZn2", "space_group": "C2/m", "property": "relaxed structure and formation energy", "method": {"name": "r²SCAN", "program": "our DFT code", "known_error": "On alloys and other crystals with few anions or none in our tests, it missed measured formation enthalpies by 0.05 eV per atom and volumes by 1.5% on average. Its competing phases and elements may have used any of our builds. Put on one zero, their energies agreed within 0.13 meV per atom in nine of ten, but about one magnetic run in fifty ended in another state."}, "notes": ["A learned potential took the relaxation's first steps, and DFT finished it. No distortion of lower symmetry was looked for, except any that an order of spins or orbitals brings, so the crystal may be unstable against one.", "The values with spin–orbit coupling rest on a further run, with no atom moved. All the others leave it out. In our tests on six compounds, our DFT code and VASP differed by 0.01 eV per atom on average in the coupling's effect on the formation energy.", "The hull is built from a list of measured and predicted phases of these elements, in the same method. Most of those were relaxed by a learned potential and then loosely by DFT, which in a few left the potential's cell as it was.", "In our tests the cohesive energies of 22 transition metals missed by 0.4 eV per atom on average, and a compound carries its elements' errors in proportion.", "The states at the Fermi level are averaged over about 0.1 eV.", "A label such as Sr1 counts that element's sites, in the structure's order.", "The formation energy is relative to fcc Sr (ferromagnetic in r²SCAN, unlike the real metal; the moments lower that metal by about 8 meV per Sr atom), fcc Ir and hcp Zn.", "Our list of phases has no other structure of this formula, so none was compared."], "structure": {"cell": {"a": 11.338, "b": 4.34, "c": 11.38, "beta": 114.43}, "sites": [["Sr", "4i", 0.0018, 0, 0.1605], ["Sr", "4i", 0.2012, 0, 0.628], ["Ir", "4i", 0.3019, 0, 0.1726], ["Zn", "4i", 0.3021, 0, 0.9444], ["Zn", "4i", 0.4999, 0, 0.6173]], "relaxed_in": "r²SCAN", "before_relaxation": {"source": "a calculated one from the Alexandria database", "space_group": "C2/m", "cell": {"a": 11.374, "b": 4.378, "c": 11.49, "beta": 114.33}, "sites": [["Sr", "4i", 0.0011, 0, 0.1608], ["Sr", "4i", 0.2007, 0, 0.6282], ["Ir", "4i", 0.3015, 0, 0.1736], ["Zn", "4i", 0.3052, 0, 0.945], ["Zn", "4i", 0.497, 0, 0.6174]]}}, "values": {"formation_energy_eV_per_atom": -0.331, "energy_above_hull_meV_per_atom": 6, "cohesive_energy_eV_per_atom": 3.06, "band_gap_eV": 0.0, "states_at_fermi_level_per_eV_per_atom": 0.44, "unenhanced_sommerfeld_coefficient_mJ_per_K2_per_mol_of_atoms": 1.03, "density_g_per_cm3": 6.49, "volume_Å3_per_atom": 25.49, "magnetic_order": "none", "formation_energy_with_spin_orbit_eV_per_atom": -0.317, "band_gap_with_spin_orbit_eV": 0.0, "states_at_fermi_level_with_spin_orbit_per_eV_per_atom": 0.46, "dimensions_of_bonding": 3, "is_polar": false, "nearest_neighbours_Å": {"Ir–Zn": 2.51, "Sr–Zn": 3.12}, "neighbours": {"Sr1": "7 Zn at 3.15 to 3.64 Å, 3 Ir (2 at 3.18 and 1 at 3.35 Å) and 4 Sr (1 at 3.64, 2 at 3.89 and 1 at 3.96 Å) [1 more Ir at 3.93 Å]", "Sr2": "6 Zn at 3.12 to 3.53 Å, 2 Ir at 3.15 Å and 3 Sr (2 at 3.89 and 1 at 3.96 Å)", "Ir": "4 Zn (1 at 2.51, 2 at 2.56 and 1 at 2.60 Å) and 5 Sr (2 at 3.15, 2 at 3.18 and 1 at 3.35 Å)", "Zn1": "3 Ir (2 at 2.56 and 1 at 2.60 Å), 2 Zn at 2.99 Å and 6 Sr at 3.15 to 3.64 Å", "Zn2": "1 Ir at 2.51 Å, 1 Zn at 2.67 Å (Ir–Zn–Zn 125°) and 7 Sr at 3.12 to 3.53 Å"}, "lowest_mixture_of_other_formulas": [{"formula": "Sr3IrZn2", "space_group": "Pnma", "share_of_atoms": 0.48, "formation_energy_eV_per_atom": -0.308, "structure_is_from": "Alexandria"}, {"formula": "Sr3Ir2Zn3", "space_group": "Cmcm", "share_of_atoms": 0.32, "formation_energy_eV_per_atom": -0.355, "structure_is_from": "Alexandria"}, {"formula": "SrIrZn3", "space_group": "P4/nmm", "share_of_atoms": 0.2, "formation_energy_eV_per_atom": -0.379, "structure_is_from": "OQMD"}], "energy_above_that_mixture_meV_per_atom": 6}, "notes_on_the_results": {"notes": ["The relaxed crystal is itself among the listed phases, one from Alexandria.", "No lower state came from starting with parallel or opposed spins."]}, "run_times": {"relaxation_and_ground_state": ["The learned potential PET-MAD, first guess at the structure, which DFT may not use (10 atoms): 9 s on 4 vCPUs (AMD EPYC).", "Our DFT code, r²SCAN single point, 5 runs (10 atoms): from 16 s (135 k-points, light settings) to 22 s (40 k-points, spin-polarised) on 4 vCPUs (AMD EPYC), summing to 95 s.", "Our DFT code, r²SCAN single point, 9 runs: from 8 s (10 atoms, 135 k-points, spin-polarised, light settings) to 23 s (20 atoms, 90 k-points, spin-polarised, light settings) on 16 vCPUs (AMD EPYC), summing to 1.9 min.", "Our DFT code, r²SCAN relaxation (10 atoms, 180 k-points, 6 steps): 15 s on 16 vCPUs (AMD EPYC).", "Our DFT code, r²SCAN single point with band energies (10 atoms, 200 k-points, bands at 278 k-points): 26 s on 16 vCPUs (AMD EPYC).", "Our DFT code, r²SCAN single point with density of states (10 atoms, 100 k-points, 800-point k-mesh for the density of states): 16 s on 16 vCPUs (AMD EPYC).", "Our DFT code, r²SCAN+SOC single point with density of states (10 atoms, 100 k-points, 800-point k-mesh for the density of states): 61 s on 16 vCPUs (AMD EPYC).", "Together these used 69 vCPU-minutes."]}}